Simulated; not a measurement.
{"formula": "Sr4Pd3Au", "space_group": "Pmm2", "property": "optical response and colour of a metal", "method": {"name": "r²SCAN", "program": "dft", "known_error": "In our tests on 21 metals, its reflectance near 633 nm missed the measured one by 4 percentage points in the median, but by 19 to 28 in copper, TiN and AuAl₂, and in an earlier test by 38 in VN."}, "notes": ["The spectrum is that of independent particles, without local fields or spin–orbit coupling. The free electrons' damping isn't calculated, but taken as 0.1 eV. The transitions between bands are smeared by 0.1 eV, and their lifetimes, which would smooth peaks and dips, are left out.", "A reflectance is a flat surface's at normal incidence, and the colour is that of its mirror reflection in daylight. They and ε are means over polarisations. The film is free-standing and has that mean ε, and the sunlight is AM1.5G. The sphere is far smaller than the wavelength, and a value for a range is a mean over photon energy.", "The lowest plasmon is taken as the first energy at which ε₁ rises through zero with an ε₂ under 2, or under 5 if that zero is sharp. The strongest peak of energy loss can lie far higher."], "structure": {"cell": {"a": 4.253, "b": 4.568, "c": 11.429}, "sites": [["Sr", "1a", 0, 0, 0], ["Sr", "1b", 0, 0.5, 0.2864], ["Sr", "1c", 0.5, 0, 0.5056], ["Sr", "1d", 0.5, 0.5, 0.7748], ["Pd", "1a", 0, 0, 0.7143], ["Pd", "1b", 0, 0.5, 0.5692], ["Pd", "1c", 0.5, 0, 0.2139], ["Au", "1d", 0.5, 0.5, 0.0681]], "relaxed_in": "r²SCAN", "starting_structure": "a calculated one from the Alexandria database"}, "values": {"unscreened_plasma_energy_of_free_electrons_eV": 3.31, "least_unscreened_plasma_energy_over_polarisations_eV": 3.08, "polarisation_of_plasmon_and_onset": "along b", "lowest_plasmon_eV": 6.27, "interband_onset_eV": null, "reflectance_percent": {"450 nm": 44, "550 nm": 48, "633 nm": 49, "650 nm": 49}, "permittivity_at_633_nm": {"ε1": -1.3, "ε2": 14}, "interband_ε2": {"0.5 eV": 16, "0.75 eV": 20, "1 eV": 21, "1.25 eV": 17, "1.5 eV": 15, "2 eV": 13, "3 eV": 7.2, "5 eV": 3.8}, "plasmonic_quality_−ε1/ε2_at_633_nm": 0.1, "colour_CIELAB": {"L*": 74, "a*": 1, "b*": 5, "C*": 5}, "sunlight_absorbed_by_an_opaque_piece_percent": 50, "daylight_through_a_10_nm_film_percent": 38, "width_of_hyperbolic_range_eV": 0.0, "absorption_of_a_small_sphere_in_water_um2_per_um3": {"400 to 700 nm": 25, "700 to 1350 nm": 8.1}, "mean_interband_ε2_from_800_to_2500_nm": 18}, "ground_state": {"method": "r²SCAN", "program": "dft", "energy_above_hull_meV_per_atom": 0, "magnetic_order": "none"}, "notes_on_the_results": {"notes": ["The free electrons' plasma energy is 3.31 eV (3.1 along a, 3.7 along b and 3.1 along c). The plasmon is given for light polarised along b, where the crystal conducts best. That polarisation's ε₁ first rises through zero at 0.79 eV, but with an ε₂ of 30 that is too damped to count as a plasmon. The lowest zero that is sharp, or has little loss, is the plasmon at 6.27 eV. By axis, the lowest plasmons are: none under 8 eV (a zero at 0.89 eV is too damped) along a, 6.27 eV (a zero at 0.79 eV is too damped) along b and 7.31 eV (a zero at 0.71 eV is too damped) along c.", "Up to 8 eV, the mean ε₂ of the transitions between bands has a local peak of 23 at 0.9 eV. For light polarised along b, the ε₂ of the transitions between bands is already over 1 at 0.3 eV, the lowest energy that is looked at, so no onset is given. A clear window, in which it stays under 1 just above the plasmon, is looked for only where the plasmon lies under 5 eV.", "At 633 nm, by axis, ε is 1.5 + 11i along a, −5.2 + 17i along b and −0.24 + 14i along c. Depending on the polarisation, it reflects 41% along a, 58% along b and 48% along c, a contrast of 16 points by the unrounded values.", "The absorption of a small sphere of it in water has no strong, clear peak between 0.5 and 5 eV, but rises to 101 μm² per μm³ by 5 eV. The sphere's plasmon needs ε₁ near −3.5 and a small ε₂.", "From 0.89 eV to 2.30 eV, ε₁ is negative for one polarisation and positive for another, and that is the widest of several such stretches. But to count as hyperbolic it has to be larger in size than ε₂ in both, and no such range is 0.05 eV wide. Within that stretch it comes nearest at 1.12 eV, where ε is 4.0 + 15i along a, −8.0 + 23i along b and −0.50 + 17i along c."]}, "run_times": {"this_property": ["r²SCAN single point with independent-particle optics (8 atoms, 288 k-points, 96 empty bands): 99 min on 4 vCPUs (AMD EPYC)."]}}